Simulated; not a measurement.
{"formula": "Cs2NaBiCl6", "space_group": "Fm-3m", "property": "relaxed structure and ground state", "method": {"name": "BLYP", "program": "dft", "in_general": "The crystal is relaxed with density functional theory in a plane-wave PAW code, using BLYP, a GGA functional, with spin. DFT starts from a learned potential's guess (PET-MAD or PET-OMat) where that lies near the starting structure, and from the starting structure too where the guess goes far. A few collinear magnetic orders are tried wherever a moment survives, and the relaxation keeps the starting symmetry unless such an order lowers it. All this is at 0 K, for perfectly ordered crystals, without zero-point energy, spin–orbit coupling, a Hubbard U or long-range dispersion forces.", "caveats": ["Spin–orbit coupling, which is left out, may narrow this gap. In our tests on 266 insulators with bismuth, pooled over methods from PBE and r²SCAN to hybrids and G₀W₀, it took 0.45 eV off the gap in the median, and up to 1.7."]}, "values": {"volume_Å3_per_atom": 35.73, "density_g_per_cm3": 3.3, "formation_energy_eV_per_atom": -1.684, "band_gap_eV": 3.65, "least_direct_gap_eV": 3.78, "magnetic_order": "none"}, "structure": {"cell": {"a": 11.264}, "sites": [["Cs", "8c", 0.25, 0.25, 0.25], ["Na", "4a", 0, 0, 0], ["Bi", "4b", 0.5, 0.5, 0.5], ["Cl", "24e", 0.2542, 0, 0]], "relaxed_in": "BLYP", "starting_structure": "a measured one from the Crystallography Open Database", "before_relaxation": {"space_group": "Fm-3m", "cell": {"a": 10.843}, "sites": [["Cs", "8c", 0.25, 0.25, 0.25], ["Na", "4a", 0, 0, 0], ["Bi", "4b", 0.5, 0.5, 0.5], ["Cl", "24e", 0.2523, 0, 0]]}}, "measured": ["Measured at 298 K: a = 10.843 Å (Majher et al., Chemistry of Materials, 2019; COD 4002957). The relaxed volume is 12.1% larger. In the measured cell, the relaxed fractional coordinates put every atom within 0.03 Å of its measured place."], "notes_on_the_results": {"notes": ["Relaxed Cs₂NaBiCl₆: space group Fm-3m, 10 atoms in the primitive cell, 35.73 Å³ per atom, 3.30 g/cm³", "Neighbours: Cs has 12 Cl at 3.98 Å [CsCl₁₂ cuboctahedron]. Na has 6 Cl at 2.86 Å [NaCl₆ octahedron]. Bi has 6 Cl at 2.77 Å [BiCl₆ octahedron]. Cl has 1 Bi at 2.77 Å, 1 Na at 2.86 Å and 4 Cs at 3.98 Å.", "Formation energy: −1.684 eV per atom, from bcc Cs (space group Im-3m), bcc Na (space group Im-3m), rhombohedral Bi (space group R-3m) and Cl₂ molecules.", "Magnetism: no moments survive from a start with parallel spins.", "Band gap (BLYP): 3.65 eV, indirect, from W to L. The least direct gap is 3.78 eV, at L. Spin–orbit coupling, which is left out, may narrow this gap. In our tests on 266 insulators with bismuth, pooled over methods from PBE and r²SCAN to hybrids and G₀W₀, it took 0.45 eV off the gap in the median, and up to 1.7."]}, "run_times": {"this_calculation": ["BLYP single point (10 atoms, 3×3×3 k-mesh, spin-polarised): 5 s on 4 vCPUs (AMD EPYC).", "BLYP relaxation, 3 runs (10 atoms): from 5 s (3×3×3 k-mesh, 2 steps) to 12 s (3×3×3 k-mesh, 6 steps) on 4 vCPUs (AMD EPYC), summing to 23 s.", "BLYP single point with band energies, 2 runs (10 atoms, 3×3×3 k-mesh): 4 s (bands at 13 k-points) and 5 s (bands at 22 k-points) on 4 vCPUs (AMD EPYC).", "Together these used 2.5 vCPU-minutes."]}}